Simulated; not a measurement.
{"formula": "Y3O", "space_group": "P6_322", "property": "plasma frequency and Fermi velocity", "method": {"name": "r²SCAN", "program": "The DFT code and BoltzTraP2 26.3.1", "known_error": "In our tests on 28 metals, its plasma frequencies missed the measured ones by 13% in the median and were mostly too high, most of all in the magnets Fe and FeSn, at 1.7 and 2.6 times the measured."}, "notes": ["BoltzTraP2 interpolated the bands from 72 irreducible k-points. The sums over the Fermi surface are at 300 K, without spin–orbit coupling. The plasma frequency is Drude's, unscreened. All electrons are taken to have one mean free path λ, which isn't calculated. Correlations that make electrons heavier are left out.", "These are the figures of the magnetic order that is given, and can change much with that order.", "The remaining notes are on the crystal's structure and ground state.", "r²SCAN can give a metal moments that are too large, or that the real one lacks, and can choose the wrong order."], "values": {"plasma_frequency_eV": 1.64, "rms_fermi_velocity_1e5_m_per_s": 1.71, "resistivity_times_mean_free_path_1e-16_ohm_m2": 33.3, "lowest_plasma_frequency_eV": 1.28, "highest_plasma_frequency_eV": 2.2, "resistivity_times_mean_free_path_along_best_axis_1e-16_ohm_m2": 17.9, "resistivity_times_mean_free_path_along_worst_axis_1e-16_ohm_m2": 58.7}, "structure": {"cell": {"a": 6.138, "c": 5.734}, "sites": [["Y", "6g", 0.3501, 0, 0], ["O", "2c", "1/3", "2/3", 0.25]], "relaxed_in": "r²SCAN", "starting_structure": "a calculated one from the Alexandria database"}, "ground_state": {"method": "r²SCAN", "program": "dft", "energy_above_hull_meV_per_atom": 94, "magnetic_order": "antiferromagnetic"}, "notes_on_the_results": {"notes": ["The plasma frequency is 1.28 eV in the ab plane and 2.20 along c, with a root mean square of 1.64. On their own k-mesh, these sums have 0.83 states per eV and atom at the Fermi level.", "The resistivity times λ is 58.7 × 10⁻¹⁶ Ω m² in the ab plane and 17.9 along c, with a harmonic mean of 33.3."]}, "run_times": {"this_property": ["r²SCAN single point with band energies, 3 runs (16 atoms, 320 k-points, spin-polarised): from 30 s (bands at 35 k-points) to 92 s (bands at 320 k-points) on 16 vCPUs (AMD EPYC), summing to 2.6 min.", "BoltzTraP2, band interpolation and Boltzmann transport, 2 runs (16 atoms, 16 bands): 3 s (72 irreducible k-points) and 4 s (35 irreducible k-points) on 4 vCPUs (AMD EPYC).", "Together these used 43 vCPU-minutes."]}}